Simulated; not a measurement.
{"formula": "Ra2PrNbO6", "space_group": "C2/m", "property": "refractive index and optical absorption", "method": {"name": "r²SCAN by independent particles, moved to HSE06's gap, without excitons, local fields, phonons or spin–orbit coupling", "program": "our DFT code", "known_error": "We have no test with 4f electrons held in the core, and in our tests on 54 other crystals with direct gaps over 1.2 eV, it missed the refractive index measured below the gap by 3% on average."}, "notes": ["The 4f electrons of Pr are held in the core, so every transition from or to them is missing, and the real crystal can absorb light below these onsets.", "The onsets share the error of HSE06's gap. In our tests on 35 oxides of early transition metals to which it gave over 4 eV, HSE06's gap was always wider than the measured one, mostly an edge of absorption, by 1.0 eV on average.", "Coordinates of k are in the reciprocal axes of the conventional cell.", "The remaining notes are on the crystal's structure and ground state.", "Nearly all the compounds of Ra from which the hull is built are copies of like elements' compounds, so a missing competing phase is likelier than usual.", "Pr is calculated as trivalent, with its 4f electrons held in the core, so their moment and levels are left out. Its PAW file is pslibrary's, regenerated with an added f projector that was set by agreement with VASP.", "Pr's filled 4f level can really lie above the anions' bands, and narrow the gap greatly.", "The gap in r²SCAN is usually too narrow, unless a real 4f level lies inside it.", "The ground state's values with spin–orbit coupling are our DFT code's without it, plus the changes that VASP finds in r²SCAN, since our DFT code can't add it with our PAW files that hold 4f electrons in the core."], "structure": {"cell": {"a": 10.679, "b": 6.164, "c": 6.19, "beta": 125.33}, "sites": [["Ra", "4i", 0.2495, 0, 0.7483], ["Pr", "2a", 0, 0, 0], ["Nb", "2d", 0, 0.5, 0.5], ["O", "4i", 0.2714, 0, 0.2342], ["O", "8j", 0.0192, 0.2703, 0.2913]], "relaxed_in": "r²SCAN", "starting_structure": "a guess, made by putting other elements into another crystal's structure, with its cell estimated from like compounds, by learned potentials and a fit to DFT's volumes"}, "values": {"refractive_index_at_long_wavelengths": 2.07, "electronic_permittivity": 4.29, "refractive_index_at_589_nm": 2.12, "birefringence_at_long_wavelengths": 0.007, "birefringence_at_589_nm": 0.007, "abbe_number": 30, "onset_of_direct_absorption_at_1_per_μm_eV": 4.62, "onset_above_band_gap_eV": 0.21, "onset_of_direct_absorption_at_10_per_μm_eV": 5.15, "direct_absorption_at_589_nm_per_μm": 0, "efficiency_of_an_ideal_solar_cell_0.5_μm_thick_by_direct_absorption_percent": 0.0}, "ground_state": {"method": "r²SCAN", "program": "our DFT code", "energy_above_hull_meV_per_atom": 0, "magnetic_order_without_4f_moments": "none"}, "notes_on_the_results": {"notes": ["Every transition is moved up by 0.96 eV, which makes the least direct gap 4.43 eV, as in HSE06. That is also its band gap, to within 0.02 eV.", "The transition across r²SCAN's least direct gap, at the zone-boundary point k = (1, 0, 0), is forbidden or nearly so: its Kane energy 2|p|²/m is under 0.01 eV. The first transition at that point whose mean Kane energy is 1 eV or more lies 1.58 eV higher.", "The polarisations' onsets lie close together: their spread, from where one reaches 1 per μm to where all do, is 0.02 eV.", "Up to 11 eV, the mean ε₂, smoothed by 0.1 eV, has peaks of 7.1 at 6.2 eV, 4.9 at 7.6 eV and 6.5 at 9.1 eV."]}, "run_times": {"this_property": ["Our DFT code, HSE06 single point with band energies (10 atoms, 3×3×3 k-mesh, bands at 7 k-points): 94 s on 16 vCPUs (AMD EPYC).", "Our DFT code, r²SCAN single point with independent-particle optics, 2 runs (10 atoms, 5×5×5 k-mesh): 12 s (1 k-point for the optics, 38 empty bands) and 7.4 min (55 empty bands, k·p interpolation between the k-points) on 4 vCPUs (AMD EPYC).", "Together these used 56 vCPU-minutes."]}}